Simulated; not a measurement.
{"formula": "CsK3ZnBi2", "space_group": "P6_3/mmc", "property": "relaxed structure and formation energy", "method": {"name": "r²SCAN+rVV10", "program": "our DFT code"}, "notes": ["A learned potential took the relaxation's first steps, and DFT finished it. No distortion of lower symmetry was looked for, except any that an order of spins or orbitals brings, so the crystal may be unstable against one.", "The values with spin–orbit coupling rest on a further run, with no atom moved. All the others leave it out. In our tests on six compounds, our DFT code and VASP differed by 0.01 eV per atom on average in the coupling's effect on the formation energy.", "The hull is built from a list of measured and predicted phases of these elements, in the same method. Most of those were relaxed by a learned potential and then loosely by DFT, which in a few left the potential's cell as it was.", "Without spin–orbit coupling, which lowers free atoms of Tl, Pb, Bi and Po, the cohesive energy is too high.", "A label such as K1 counts that element's sites, in the structure's order.", "The formation energy is relative to bcc Cs, bcc K, hcp Zn and rhombohedral Bi.", "Our list of phases has no other structure of this formula, so none was compared.", "Its two gaps alone don't show whether spin–orbit coupling has inverted the bands.", "Without spin–orbit coupling, the gap in r²SCAN+rVV10 of a compound of Pb, Bi or Po can be far wider than the real one, as it is in PbTe and Bi₂Te₃.", "With spin–orbit coupling a gap in r²SCAN+rVV10 is usually too narrow, unless the bands are inverted, so it needn't be nearer the real one than the gap without."], "values": {"formation_energy_eV_per_atom": -0.491, "energy_above_hull_meV_per_atom": 0, "cohesive_energy_eV_per_atom": 1.97, "band_gap_eV": 0.93, "gap_is_direct": false, "least_direct_gap_eV": 0.97, "density_g_per_cm3": 4.13, "volume_Å3_per_atom": 42.12, "magnetic_order": "none", "formation_energy_with_spin_orbit_eV_per_atom": -0.481, "band_gap_with_spin_orbit_eV": 0.55, "least_direct_gap_with_spin_orbit_eV": 0.55, "dimensions_of_bonding": 3, "is_polar": false, "nearest_neighbours_Å": {"Zn–Bi": 2.56, "K–Bi": 3.58, "Cs–Zn": 3.59, "K–K": 3.98}, "neighbours": {"Cs": "3 Zn at 3.59 Å, 6 Bi at 4.41 Å and 8 K (2 at 4.41 and 6 at 4.48 Å)", "K1": "6 K at 3.98 Å, 6 Bi at 4.04 Å and 2 Cs at 4.41 Å", "K2": "4 Bi (1 at 3.58 and 3 at 3.59 Å), 3 K at 3.98 Å, 3 Cs at 4.48 Å and 3 Zn at 4.48 Å", "Zn": "2 Bi at 2.56 Å (180° apart) and 3 Cs at 3.59 Å", "Bi": "1 Zn at 2.56 Å and 7 K (1 at 3.58, 3 at 3.59 and 3 at 4.04 Å)"}, "lowest_mixture_of_other_formulas": [{"formula": "K4ZnBi2", "space_group": "C222_1", "share_of_atoms": 0.75, "formation_energy_eV_per_atom": -0.469, "structure_is_from": "the Materials Project"}, {"formula": "Cs4ZnBi2", "space_group": "C222_1", "share_of_atoms": 0.25, "formation_energy_eV_per_atom": -0.524, "structure_is_by_analogy": true}], "energy_above_that_mixture_meV_per_atom": -8}, "structure": {"cell": {"a": 6.214, "c": 17.631}, "sites": [["Cs", "2b", 0, 0, 0.25], ["K", "2a", 0, 0, 0], ["K", "4f", "1/3", "2/3", 0.5978], ["Zn", "2c", "1/3", "2/3", 0.25], ["Bi", "4f", "1/3", "2/3", 0.105]], "relaxed_in": "r²SCAN+rVV10", "before_relaxation": {"source": "a calculated one, made by putting other elements into a structure from the Materials Project or the Crystallography Open Database and relaxing it with the learned potential PET-OMat", "space_group": "P6_3/mmc", "cell": {"a": 6.366, "c": 18.026}, "sites": [["Cs", "2b", 0, 0, 0.25], ["K", "2a", 0, 0, 0], ["K", "4f", "1/3", "2/3", 0.5979], ["Zn", "2c", "1/3", "2/3", 0.25], ["Bi", "4f", "1/3", "2/3", 0.1061]]}}, "notes_on_the_results": {"notes": ["No moments survive from a start with parallel spins.", "The band gap is indirect, from K to Γ. The least direct gap lies at Γ."], "on_the_method": {"known_error": "On compounds with a large volume per atom in our tests, it missed measured formation enthalpies by 0.06 eV per atom and volumes by 1.7% on average. Its competing phases and elements may have used any of our builds. Put on one zero, their energies agreed within 0.13 meV per atom in nine of ten, but about one magnetic run in fifty ended in another state."}}, "run_times": {"relaxation_and_ground_state": ["The learned potential PET-MAD, first guess at the structure, which DFT may not use (14 atoms): 13 s on 4 vCPUs (AMD EPYC).", "Our DFT code, r²SCAN+rVV10 single point, 3 runs (14 atoms): from 27 s (32 k-points, spin-polarised) to 31 s (32 k-points) on 4 vCPUs (Intel Xeon), summing to 88 s.", "Our DFT code, r²SCAN+rVV10 relaxation, 2 runs (14 atoms): 6 s (108 k-points, 2 steps) and 9 s (50 k-points, 6 steps) on 16 vCPUs (AMD EPYC).", "Our DFT code, r²SCAN+rVV10 single point with band energies (14 atoms, 50 k-points, bands at 45 k-points): 8 s on 16 vCPUs (AMD EPYC).", "Our DFT code, r²SCAN+rVV10 single point with band energies (14 atoms, 50 k-points, bands at 6 k-points): 23 s on 4 vCPUs (Intel Xeon).", "Our DFT code, r²SCAN+rVV10+SOC single point with band energies, 2 runs (14 atoms, 32 k-points): 11 s (with a search for the band edges over many further k-points) and 20 s (bands at 9 k-points) on 16 vCPUs.", "Together these used 23 vCPU-minutes."]}}